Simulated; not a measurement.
{"formula": "MnV(PO4)2F2", "space_group": "P-1", "property": "magnetic ordering temperature, exchange couplings and magnons", "method": {"name": "r²SCAN+U (U = 1.7 eV on Mn and 1 eV on V) fit to collinear orders' energies, with a classical Monte Carlo", "program": "The DFT code and UppASD 6.0.2", "known_error": "On oxides and fluorides with a U it was mostly too low, and came within a quarter of the measured ordering temperature for 7 of 9 in our first test but only 1 of 11 in a second, where it gave 0.1 to 2 times the measured one, and it was far too high for a ferromagnetic iodide."}, "notes": ["The couplings are from the energies of collinear orders, with the relaxed crystal held. 14 runs were made, in cells of up to 28 atoms. The k-meshes have 30 to 36 points.", "They are fitted to E = −Σ J e·e over pairs of unit vectors, so a positive J favours parallel spins. There are 7 couplings, out to 7.6 Å, which take in those of longer bonds. The fit has no separate term for one bond within that reach. They have as many terms as there are energies, so nothing tests the fit.", "The Curie–Weiss temperature is much rougher than an ordering temperature, and can have the wrong sign where couplings compete.", "A coupling's neighbours are the number of such pairs that an atom of its first site has, on average.", "With the same couplings, quantum spins S would have mean-field and Curie–Weiss temperatures (S + 1)/S times as large as these classical ones.", "With a U the couplings and magnons may still be too strong. Classical spins order too low, which can hide that in the temperature.", "The remaining notes are on the crystal's structure and ground state.", "In our tests on oxides, the gap in r²SCAN with a U missed measured ones by 0.5 eV on average, and was about as often too wide as too narrow.", "r²SCAN+U can choose the wrong magnetic order, or give one to a crystal that really has none."], "caution": "Some of these results are doubtful; see the notes after them.", "structure": {"cell": {"a": 5.041, "b": 5.091, "c": 7.235, "alpha": 109.17, "beta": 106.01, "gamma": 93.11}, "sites": [["Mn", "1a", 0, 0, 0], ["V", "1h", 0.5, 0.5, 0.5], ["P", "2i", 0.0772, 0.3747, 0.7471], ["O", "2i", 0.1463, 0.1391, 0.8281], ["O", "2i", 0.156, 0.6645, 0.9146], ["O", "2i", 0.2418, 0.3602, 0.5925], ["O", "2i", 0.2376, 0.6823, 0.3774], ["F", "2i", 0.3843, 0.1936, 0.263]], "relaxed_in": "r²SCAN+U (U = 1.7 eV on Mn and 1 eV on V)", "starting_structure": "a calculated one from the Materials Project"}, "values": {"neel_temperature_K": null, "mean_field_temperature_K": 21, "curie_weiss_temperature_K": 7.6, "model_keeps_the_order": true, "magnon_bandwidth_meV": 4.6, "fastest_magnon_speed_km_per_s": 1.2, "mean_spins_with_what_they_induce_μB": {"Mn": 4.0}, "chief_couplings": [{"pair": "Mn–Mn", "distance_Å": 5.04, "neighbours": 2, "spins": "parallel", "J_meV": 0.1}, {"pair": "Mn–Mn", "distance_Å": 5.09, "neighbours": 2, "spins": "parallel", "J_meV": 1.74}, {"pair": "Mn–Mn", "distance_Å": 6.97, "neighbours": 2, "spins": "parallel", "J_meV": 0.02}, {"pair": "Mn–Mn", "distance_Å": 7.24, "neighbours": 2, "spins": "opposed", "J_meV": 0.04}, {"pair": "Mn–Mn", "distance_Å": 7.35, "neighbours": 2, "spins": "opposed", "J_meV": 0.07}, {"pair": "Mn–Mn", "distance_Å": 7.52, "neighbours": 2, "spins": "opposed", "J_meV": -0.99}, {"pair": "Mn–Mn", "distance_Å": 7.59, "neighbours": 2, "spins": "opposed", "J_meV": -0.01}]}, "ground_state": {"method": "r²SCAN+U", "program": "dft", "energy_above_hull_meV_per_atom": 18, "magnetic_order": "antiferromagnetic"}, "notes_on_the_results": {"notes": ["All of one atom's couplings add up to: Mn +5.48 meV. In such a sum each counts as positive where it favours this order. In the model, parallel spins lie 1.8 meV per spin above this order, with the structure held.", "This order isn't quite stable in the model, but cooling it in UppASD finds nothing that is lower by a thousandth of its energy.", "In a classical Monte Carlo (UppASD) it orders at 10 K, against 21 K in mean field. In one direction the order has next to no stiffness, so the Monte Carlo's figure depends much on the shape of the sample that was simulated, and isn't given as a value.", "The magnons are from linear spin-wave theory without anisotropy. The long waves' speed in the slowest direction couldn't be settled."]}, "run_times": {"this_property": ["r²SCAN+U single point, 14 runs (28 atoms, spin-polarised): from 10 s (30 k-points) to 15 s (36 k-points) on 16 vCPUs (AMD EPYC), summing to 3.0 min.", "UppASD, classical Heisenberg Monte Carlo temperature scan with the model's ground state and spin waves (2 spins and 14 couplings per cell, supercells of some thousands of spins): 31 s on 16 vCPUs (AMD EPYC).", "Together these used 56 vCPU-minutes."]}}